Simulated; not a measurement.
{"step": "SiHCl3* → SiCl3* + H*", "covered_by": "O*, 12 in the cell, or 12.3 a nm²", "face": "CsCl-type RuSi(110)", "about": "Part of a network of reactions for the thermal atomic layer deposition of RuSi on itself. The slab was cut from the crystal at rev-vdW-DF2's lattice (a = 2.931 Å), and is 6.3 Å thick, with its lowest 50% of atoms held and Ru and Si outermost. In rev-vdW-DF2 it had the lowest surface energy of 8 endings of 5 low-index faces that aren't polar, each in its smallest cell, at chemical potentials midway between those of the film's equilibria with its two neighbouring solids. In rev-vdW-DF2's tests of this slab with Cl, CO and an adatom, a finer k-mesh than the energies' moved an energy of adsorption by up to 0.03 eV (1.5%), a wider cell (where the site was the same) by 0.02 eV (1.1%), and more held layers by 0.04 eV (2.2%), where the percentages are of those energies' mean size. The film is taken to be this form of the crystal, though it may grow in another, or be amorphous.", "method": "Plane-wave PAW DFT in our DFT code. rev-vdW-DF2 made the structures and vibrations, from starts that learned potentials proposed, and r²SCAN+rVV10, optB88-vdW and RPBE are single points on those structures. optB88-vdW is close kin to rev-vdW-DF2, so their agreement shows little. RPBE has no dispersion, so it binds large fragments too weakly, to the slab and to each other. A star marks what is adsorbed. Energies are electronic, with no zero-point energy unless they say so. PET-MAD ran with D3 dispersion. The slab is Ru32Si32, with its lowest 32 atoms held, in a cell of 0.97 nm² by 25 Å, with a dipole correction. Its k-mesh is 2×2 shifted for structures and 3×3 for energies, which are extrapolated from a Gaussian smearing of 0.2 eV. Each energy had a search for lower electronic states. rev-vdW-DF2's also tested for a magnet, and the other methods have spin only where it found one. In a bond or a structure the slab's atoms are marked (s) and the layer's (l), and z is from the slab's highest atom under the layer alone. Atoms count as bonded within 1.22 times the sum of their covalent radii plus 0.1 Å, and hollows of different stacking aren't told apart. Wavenumbers are with the slab held still, so by the reduced mass the stretch of a bond to one of its atoms is too low, by up to about half where that atom is much the lighter. The layer is held still too, so the stretch of a heavy atom's bond to one of its light atoms can be several times too low. The layer's copies are spectators, and whatever the equation names is added to them. Every structure has that same count, which stay whole on the slab but are arranged anew, and its energy is taken against the layer alone, as its own search arranged it, which needn't be the lowest way. What is added can squeeze the spectators into the rest of a small cell, which can cost more than on a wide face at this coverage. Only a metal atom that is added, bare or in a complex, may bond to spectators, and not if one of its ligands is their like. Any other bond to one counts as another species, and so as another step. Whether such a layer would form, or last at a process's temperature, isn't tested here. Each reactant and product is at its lowest found, in a cell of its own with the whole layer. But SiHCl3* was sought by landing the free molecule, so a lower form may lie behind a barrier. A path may pass through such a form, and the values still count from the given one.", "the_layer_alone_in_rev-vdW-DF2": {"copies_by_their_bonds": {"O to 2 Si": 6, "O to 2 Ru and 1 Si": 4, "O to 1 Ru and 2 Si": 2}, "it_rebuilds_the_face": "It moves atoms of the slab by up to about 1.5 Å."}, "search": "The learned potential PET-MAD began 18 scans and 40 guesses with the bonds half made, tried tops in 160 further arrangements of the spectators, and refined the lowest. DFT tried 1 of its lowest paths, and a lower one may exist. Moves between sites, of the spectators too, are taken to be faster than the step.", "known_errors": ["Against 15 barriers of small molecules on Ru, Rh, Ir and NiAl, derived from measurements (three are those of functionals that match molecular beams, one of them RPBE), the mean absolute error was 0.41 eV (46% of the mean size) in rev-vdW-DF2, 0.50 (55%) in r²SCAN+rVV10, 0.35 (39%) in optB88-vdW and 0.16 (18%) in RPBE. On average rev-vdW-DF2 put the 7 from the gas 0.56 eV (77%) too low, the 5 splittings on the surface 0.29 eV (31%) too low and the 3 recombinations 0.28 eV (22%) too high. In rev-vdW-DF2, 29 differences between them of over 0.2 eV (0.87 on average) were 58% off, and 86% had the right sign. So rev-vdW-DF2 missed our pass mark (0.2 eV and 25%, with differences under 50% off and 85% right in sign). RPBE met it. Trends between faces are barely tested. No measured case had a halogen, a precursor or a large ligand, or was on Mo or a silicide.", "That check is of clean faces. Among spectators only two values were checked, water's binding among O on Ru and CO's barrier to burning among O on Rh (with 0.44 of a layer, against the measured 0.5), and the mean absolute error was 0.18 eV (20% of the mean size) in rev-vdW-DF2, 0.33 (37%) in r²SCAN+rVV10, 0.18 (21%) in optB88-vdW and 0.27 (30%) in RPBE. These are too few for a pass.", "A lower arrangement may exist. A fragment that is no step's reactant has seldom had such a start.", "Of 161 random states and tops on covered faces, a search twice as long from another seed found one lower by over 0.1 eV for 29 (18%), by 1.12 eV at most, and only a higher one for 25. It found one for 1 of the 2 that had none.", "In 14 random cases with no spin in the narrower cells, VASP's r²SCAN+rVV10 gave the saddles' heights over their two ends within 0.008 eV of this program's on average (1.0% of their mean size), and 0.04 eV at worst."], "outcome": "The top is a saddle that was converged on DFT's forces, with a negative curvature along its mode. DFT relaxations from its two sides gave the structures before and after it. Those could stop at 0.05 eV/Å, so either may be a shelf and no true minimum.", "top_above_the_reactants_eV": {"covered": {"r²SCAN+rVV10": 1.56, "optB88-vdW": 1.91, "RPBE": 2.22}}, "top_above_the_free_molecule_eV": {"covered": {"r²SCAN+rVV10": 1.06, "optB88-vdW": 1.35, "RPBE": 2.48, "signs": "agree"}}, "rates": {"about": "By transition-state theory, at kT/h over the highest in free energy of the top and the two sides, with no tunnelling, diffusion or count of equivalent paths. Where two fragments meet, a constant is per site, and is to be multiplied by both coverages. The adsorbate's atoms vibrate harmonically on a rigid slab, with imaginary modes and those under 50 cm⁻¹ raised to that, which understates the entropy of what is loosely bound. They leave out the layer's own vibrations and the entropy of its arrangements. The products apart have no energy here, so no rise to them is counted.", "°C": [200, 300, 400], "forward": {"rev-vdW-DF2_zero_point_change_to_the_top_eV": -0.1, "rev-vdW-DF2_prefactor_over_the_top_at_300_°C_per_s": "1.2e+12", "log10_rate_constant_per_s": {"rev-vdW-DF2": [-4.8, -1.8, 0.3], "r²SCAN+rVV10": [-3.5, -0.7, 1.2], "optB88-vdW": [-7.3, -3.9, -1.5], "RPBE": [-10.6, -6.6, -3.8], "range": [7.1, 5.9, 5.0], "range_without_RPBE": [3.8, 3.2, 2.7]}}, "from_the_gas": {"about": "Of an ideal gas that is trapped at every collision, and then either leaves or takes this step, on 15 sites a nm². It assumes a free way to where the path begins, which may be a ready hole in the layer, so the real chance may be orders of magnitude lower.", "collisions_per_site_and_s_at_10_Pa": [6900.0, 6300.0, 5800.0], "log10_chance_per_collision_if_the_way_in_is_free": {"rev-vdW-DF2": [-16.9, -14.5, -12.8], "r²SCAN+rVV10": [-14.8, -12.8, -11.3], "optB88-vdW": [-17.9, -15.3, -13.5], "RPBE": [-29.9, -25.2, -21.9], "range": [15.1, 12.4, 10.6], "range_without_RPBE": [3.1, 2.5, 2.2]}}}, "in_rev-vdW-DF2": {"apart": {"SiHCl3*": "it lies clear of the slab", "H*": "H to 2 Ru"}, "along_the_path": {"before": {"eV_against_the_top_on_the_structures_mesh": -1.06, "parting_Si2–H3_Å": 1.48, "bonded": "it lies clear of the slab"}, "top": {"eV_against_the_top_on_the_structures_mesh": 0.0, "parting_Si2–H3_Å": 1.99, "bonded": "H to 1 Ru"}, "after": {"eV_against_the_top_on_the_structures_mesh": -1.16, "parting_Si2–H3_Å": 3.1, "bonded": "Si to 1 Ru; H to 1 Ru"}}, "at_the_top": {"bonds_to_the_slab_Å": {"H3–Ru(s)": [1.7]}, "own_bonds_Å": {"Cl1–Si2": 2.06, "Si2–Cl4": 2.06, "Si2–Cl5": 2.07}, "bader_charge_e": -0.15, "bader_charges_e": {"Cl1": -0.69, "Si2": 2.12, "H3": -0.2, "Cl4": -0.69, "Cl5": -0.69}, "work_function_eV": {"the_layer_alone": 5.86, "with_it": 5.68}, "wavenumbers_cm-1": "188i 20 50 72 74 94 147 168 221 261 426 514 537 684 1318", "to_the_nearest_spectators_Å": ["Cl1–O(l) 3.08", "Cl4–O(l) 3.10", "Cl5–O(l) 3.28"], "structure_Å": "Cl1 0.00 0.00 2.66; Si2 1.51 1.01 1.69; H3 0.29 1.55 0.20; Cl4 1.52 2.93 2.44; Cl5 3.28 0.16 2.34; Ru(s) -0.15 2.26 -1.27; O(l) -0.51 -1.21 -0.12; O(l) 3.17 3.58 -0.09; O(l) 5.44 -1.55 0.54"}}, "notes": ["The clean face's top is no saddle.", "In RPBE the reactant lies above the free molecule at this structure, so barriers and rates from that state mean little there."], "notes_on_the_results": {"doubts": ["SiHCl3*, with the layer, moves an atom of the slab by about 1.9 Å, so it doesn't simply lie on the face as that was cut.", "H*, with the layer, moves an atom of the slab by about 1.58 Å, so it doesn't simply lie on the face as that was cut.", "In rev-vdW-DF2 2 of 4 starts of H* didn't stay as they were. The lowest of those moved an atom of the surface by 2.2 Å, 0.19 eV above the given state.", "The top, with the layer, moves an atom of the slab by about 2.04 Å, so it doesn't simply lie on the face as that was cut."]}, "run_times": ["a search for a fragment's layers with the learned potential PET-MAD (84 atoms): 2,364 s on 16 vCPUs (AMD EPYC).", "anneals by molecular dynamics, and relaxations with a learned potential, and not DFT (76 atoms): 105 s on one shared H100.", "relaxations with a learned potential, and not DFT (76 atoms): 3 s on one shared H100.", "rev-vdW-DF2 relaxation of a slab in our DFT code, 4 runs (76 atoms): 90 to 119 s each on 16 vCPUs (AMD EPYC, Intel Xeon).", "rev-vdW-DF2 single point on a slab in our DFT code, with a search for lower electronic states, 4 runs (76 to 81 atoms): 23 to 358 s each on 16 vCPUs (AMD EPYC, Intel Xeon).", "a search for a fragment's poses with the learned potential PET-MAD (69 atoms): 406 s on 16 vCPUs (AMD EPYC).", "a search for a step's saddles with the learned potential PET-MAD, 2 runs (69 to 81 atoms): 1,324 to 1,748 s each on 16 vCPUs (AMD EPYC).", "a search for a fragment's poses among spectators with the learned potential PET-MAD (81 atoms): 651 s on 16 vCPUs (AMD EPYC).", "rev-vdW-DF2 search for a saddle and its ends in our DFT code, with the learned potential PET-MAD choosing the steps (81 atoms): 484 s on 16 vCPUs (AMD EPYC).", "r²SCAN+rVV10 single point on a slab in our DFT code, with a search for lower electronic states, 2 runs (76 to 81 atoms): 94 to 272 s each on 16 vCPUs (AMD EPYC, Intel Xeon).", "optB88-vdW single point on a slab in our DFT code, with a search for lower electronic states, 2 runs (76 to 81 atoms): 49 to 82 s each on 16 vCPUs (Intel Xeon).", "RPBE single point on a slab in our DFT code, with a search for lower electronic states, 2 runs (76 to 81 atoms): 26 to 60 s each on 16 vCPUs (AMD EPYC, Intel Xeon).", "rev-vdW-DF2 force constants of an adsorbate by finite differences in our DFT code (81 atoms): 818 s on 16 vCPUs (Intel Xeon)."]}